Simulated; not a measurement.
{"formula": "Sc4RhPdCu2", "space_group": "R-3m", "property": "plasma frequency and Fermi velocity", "method": {"name": "r²SCAN", "program": "The DFT code and BoltzTraP2 26.3.1", "known_error": "In our tests on 28 metals, its plasma frequencies missed the measured ones by 13% in the median and were mostly too high, most of all in the magnets Fe and FeSn, at 1.7 and 2.6 times the measured."}, "notes": ["BoltzTraP2 interpolated the bands from 2891 irreducible k-points. The sums over the Fermi surface are at 300 K, without spin–orbit coupling. The plasma frequency is Drude's, unscreened. All electrons are taken to have one mean free path λ, which isn't calculated. Correlations that make electrons heavier are left out."], "structure": {"cell": {"a": 4.594, "c": 22.513}, "sites": [["Sc", "6c", 0, 0, 0.1232], ["Sc", "6c", 0, 0, 0.3734], ["Rh", "3a", 0, 0, 0], ["Pd", "3b", 0, 0, 0.5], ["Cu", "6c", 0, 0, 0.2509]], "relaxed_in": "r²SCAN", "starting_structure": "a calculated one from the Alexandria database"}, "values": {"plasma_frequency_eV": 5.08, "rms_fermi_velocity_1e5_m_per_s": 5.34, "resistivity_times_mean_free_path_1e-16_ohm_m2": 10.6, "lowest_plasma_frequency_eV": 5.01, "highest_plasma_frequency_eV": 5.11, "resistivity_times_mean_free_path_along_best_axis_1e-16_ohm_m2": 10.5, "resistivity_times_mean_free_path_along_worst_axis_1e-16_ohm_m2": 11.0}, "ground_state": {"method": "r²SCAN", "program": "dft", "energy_above_hull_meV_per_atom": 8, "magnetic_order": "none"}, "notes_on_the_results": {"notes": ["The plasma frequency is 5.11 eV in the ab plane and 5.01 along c, with a root mean square of 5.08. On their own k-mesh, these sums have 0.59 states per eV and atom at the Fermi level.", "The resistivity times λ is 10.5 × 10⁻¹⁶ Ω m² in the ab plane and 11.0 along c, with a harmonic mean of 10.6."]}, "run_times": {"this_property": ["r²SCAN single point with band energies, 2 runs (8 atoms, 392 k-points): 14 s (bands at 58 k-points) and 20 s (bands at 144 k-points) on 4 vCPUs (AMD EPYC).", "r²SCAN single point with band energies, 9 runs (8 atoms, 392 k-points): from 12 s (bands at 320 k-points) to 30 s (bands at 1,030 k-points) on 16 vCPUs (AMD EPYC), summing to 2.5 min.", "BoltzTraP2, band interpolation and Boltzmann transport, 5 runs (8 atoms, 5 bands): from 6 s (58 irreducible k-points) to 71 s (2,891 irreducible k-points) on 4 vCPUs, summing to 1.7 min.", "Together these used 49 vCPU-minutes."]}}